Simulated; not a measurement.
{"material": "amorphous Ta₀.₈Nd₀.₂O₂.₃ on 4H-SiC", "family": "amorphous insulators on GaN and silicon carbide", "design": {"channel": "4H-SiC", "host": "Ta", "guest": "Nd", "share": 0.2, "nitrogen": 0}, "what": "one cell of amorphous Ta₀.₈Nd₀.₂O₂.₃", "formula": "Nd6Ta24O69", "method": "Quenched from the melt with the learned potential PET-MAD, which also gave the vibrations, and relaxed with its cell in r²SCAN (our DFT code). The gap with vibrations is from one snapshot, so its difference from the gap at rest is noisy. A gap is at Γ. It passes over one filled level for every 20 anions, and up to as many empty ones that are spread over fewer than ten atoms. The optical permittivity is from r²SCAN in VASP.", "check_against_measurements": {"summary": "Barriers for holes were compared with 18 photoemission values from three groups, mostly of simple oxides on GaN. A change of insulator within one group's values was 0.63 eV off, against 1.03 eV for predicting no change, but among the metal oxides alone it was hardly better than predicting no change. Barriers for electrons failed the same check (1.6 eV off, no better than no change), and oxynitrides, the interface's own dipole and the other properties are unchecked.", "properties": {"barrier for holes": {"bar": "missed, with an error in a change of 0.63 eV, where 0.5 was allowed and predicting no change gives 1.03", "least_change_taken_as_resolved": "0.65 eV"}}, "failed": {"barrier for electrons": "an error in a change of 1.63 eV, against a bar of 0.50 and 1.60 for predicting no change"}}, "known_limit": "Against 12 measured cases on GaN and SiC, ten of this method's conduction edges were within about 0.8 eV, as often high as low. MgO's was about 3 eV too low, and that of an oxide of Al and Ti 1.5 eV too high. So a change in the barrier for electrons between insulators was no better than predicting none. Where our DFT code holds a lanthanide's 4f shell in the core, it uses pslibrary's PAW files with an added f projector. That projector was set by agreement with VASP, so a repeat in VASP isn't wholly independent.", "caveats": ["The learned potential treated Nd as La. DFT has Nd with its 4f shell in the core, so the edges leave out any 4f levels.", "By our own rule, a cell is partly crystallised if its cations' strongest Bragg peak is over half a perfect crystal's. Glassy ones have 0.15 to 0.4 of it, and some lie between.", "The hybrid's gaps of these glasses can miss those of real films by about 2 eV either way. Silica's is 9.9 eV against a measured 8.9 (Afanas'ev and Stesmans, 2000), and MgO's barriers on GaN are 2.3 eV for holes and 0.1 for electrons, against a measured 1.2 and 2.8 (Supardan and colleagues, 2019)."], "quench_ps": 13.8, "partly_crystallised": false, "density_g_cm3": 6.758, "optical_permittivity_zz": 3.872, "gap_ev": {"r2scan": 4.018, "hse06": 5.077, "dielectric_dependent_pbe0": 5.921, "dielectric_dependent_pbe0_with_vibrations": 5.779}, "cations": {"Nd": {"anions_around": 6.333, "median_bond_angstrom": 2.384}, "Ta": {"anions_around": 5.583, "median_bond_angstrom": 1.968}}, "largest_force_left_ev_angstrom": 0.07, "structure_from_learned_potential": {"lattice_angstrom": [[11.549, 0.0, 0.0], [0.0, 11.549, 0.0], [0.0, 0.0, 11.549]], "sites_fractional": [["O", 0.0793, 0.3882, 0.9884], ["Ta", 0.2652, 0.1082, 0.2239], ["O", 0.27, 0.1436, 0.6156], ["O", 0.8601, 0.2131, 0.5885], ["Ta", 0.328, 0.8101, 0.1013], ["O", 0.8985, 0.8188, 0.8118], ["O", 0.3381, 0.3445, 0.7166], ["Ta", 0.1869, 0.2817, 0.5567], ["O", 0.0866, 0.9537, 0.5584], ["O", 0.903, 0.3698, 0.8055], ["Ta", 0.5248, 0.4446, 0.1204], ["O", 0.9224, 0.4647, 0.1263], ["O", 0.1452, 0.9092, 0.8034], ["O", 0.1786, 0.5768, 0.7883], ["O", 0.7743, 0.5862, 0.2735], ["Ta", 0.9308, 0.2197, 0.7438], ["Ta", 0.6208, 0.2551, 0.7652], ["Ta", 0.7175, 0.4359, 0.3574], ["O", 0.3308, 0.9433, 0.1883], ["Ta", 0.4563, 0.8838, 0.6883], ["O", 0.4799, 0.7793, 0.0456], ["O", 0.6875, 0.4095, 0.1932], ["O", 0.6529, 0.1001, 0.1318], ["Nd", 0.7749, 0.5645, 0.7626], ["O", 0.0172, 0.6724, 0.328], ["O", 0.4619, 0.4847, 0.9471], ["O", 0.3209, 0.3429, 0.4564], ["O", 0.9609, 0.1921, 0.9112], ["O", 0.265, 0.1904, 0.8778], ["O", 0.669, 0.2759, 0.4154], ["O", 0.5244, 0.2193, 0.6433], ["O", 0.7187, 0.0187, 0.4881], ["Nd", 0.2534, 0.4189, 0.9188], ["O", 0.2336, 0.8645, 0.9852], ["O", 0.4433, 0.5661, 0.717], ["O", 0.7557, 0.1758, 0.7846], ["O", 0.598, 0.689, 0.8745], ["O", 0.3505, 0.4419, 0.1317], ["O", 0.5065, 0.2008, 0.8713], ["O", 0.1294, 0.0874, 0.1493], ["Ta", 0.7207, 0.8391, 0.5465], ["Ta", 0.598, 0.8496, 0.9414], ["Nd", 0.8487, 0.0465, 0.1535], ["O", 0.2552, 0.7, 0.194], ["O", 0.5968, 0.8918, 0.7845], ["O", 0.8893, 0.8887, 0.2721], ["Ta", 0.187, 0.7478, 0.8518], ["O", 0.49, 0.4211, 0.29], ["Ta", 0.7825, 0.5477, 0.0971], ["Ta", 0.3196, 0.4198, 0.3005], ["O", 0.0798, 0.2498, 0.6892], ["O", 0.5587, 0.3045, 0.0503], ["O", 0.8679, 0.4006, 0.3904], ["O", 0.7431, 0.8692, 0.0023], ["O", 0.5173, 0.9904, 0.9743], ["O", 0.8735, 0.8857, 0.5928], ["O", 0.9078, 0.2411, 0.1139], ["Ta", 0.9982, 0.8988, 0.6958], ["Nd", 0.4807, 0.4345, 0.5675], ["O", 0.6115, 0.5805, 0.092], ["O", 0.0592, 0.7189, 0.9467], ["O", 0.9397, 0.5656, 0.6466], ["Nd", 0.0098, 0.3274, 0.2717], ["O", 0.7721, 0.4255, 0.9757], ["O", 0.4142, 0.0253, 0.742], ["O", 0.1999, 0.8237, 0.371], ["O", 0.2432, 0.2696, 0.2523], ["Ta", 0.36, 0.186, 0.748], ["O", 0.1586, 0.4876, 0.288], ["O", 0.7158, 0.7196, 0.6485], ["O", 0.8195, 0.6364, 0.9469], ["O", 0.3012, 0.6526, 0.9486], ["O", 0.8673, 0.7091, 0.1289], ["O", 0.9646, 0.9294, 0.0251], ["Ta", 0.9065, 0.7864, 0.9706], ["O", 0.1506, 0.4381, 0.5898], ["Ta", 0.8726, 0.7332, 0.2946], ["O", 0.0919, 0.7471, 0.7007], ["Ta", 0.9223, 0.3453, 0.9871], ["O", 0.9739, 0.0468, 0.755], ["O", 0.8774, 0.1487, 0.3328], ["O", 0.6421, 0.5076, 0.4795], ["O", 0.334, 0.5702, 0.3783], ["O", 0.7545, 0.7612, 0.4119], ["Ta", 0.0952, 0.5822, 0.6412], ["Ta", 0.4496, 0.6237, 0.8625], ["Ta", 0.2211, 0.9376, 0.4764], ["Ta", 0.5305, 0.1407, 0.0434], ["O", 0.5554, 0.8694, 0.5593], ["Nd", 0.1117, 0.054, 0.9372], ["O", 0.2652, 0.0648, 0.383], ["O", 0.3942, 0.1494, 0.1266], ["O", 0.6378, 0.4093, 0.7321], ["O", 0.1574, 0.6497, 0.506], ["O", 0.3289, 0.8773, 0.5755], ["Ta", 0.1868, 0.6481, 0.3438], ["O", 0.3748, 0.7773, 0.7886], ["Ta", 0.7794, 0.1624, 0.4571], ["O", 0.0923, 0.2416, 0.4422]]}, "structure_after_r2scan": {"lattice_angstrom": [[11.55, 0.139, 0.286], [0.139, 11.516, 0.156], [0.286, 0.156, 11.672]], "sites_fractional": [["O", 0.0815, 0.3747, 0.9716], ["Ta", 0.2797, 0.1055, 0.2283], ["O", 0.2938, 0.204, 0.6248], ["O", 0.8374, 0.233, 0.587], ["Ta", 0.3183, 0.811, 0.0909], ["O", 0.9037, 0.8224, 0.8151], ["O", 0.3625, 0.3521, 0.8008], ["Ta", 0.1789, 0.3029, 0.5618], ["O", 0.1069, 0.9731, 0.5727], ["O", 0.9116, 0.375, 0.7994], ["Ta", 0.5295, 0.4378, 0.1002], ["O", 0.9199, 0.445, 0.123], ["O", 0.1179, 0.9223, 0.8127], ["O", 0.1831, 0.5961, 0.7992], ["O", 0.758, 0.5643, 0.2685], ["Ta", 0.9121, 0.226, 0.733], ["Ta", 0.6053, 0.2964, 0.8158], ["Ta", 0.6864, 0.4047, 0.3406], ["O", 0.3346, 0.9372, 0.183], ["Ta", 0.4593, 0.8923, 0.6773], ["O", 0.4685, 0.7629, 0.0224], ["O", 0.6836, 0.3893, 0.1705], ["O", 0.68, 0.1138, 0.0993], ["Nd", 0.7849, 0.5642, 0.7749], ["O", 0.0018, 0.6613, 0.3251], ["O", 0.4659, 0.5034, 0.9454], ["O", 0.3218, 0.3701, 0.4576], ["O", 0.9525, 0.183, 0.8939], ["O", 0.2601, 0.1479, 0.8803], ["O", 0.6567, 0.2389, 0.388], ["O", 0.5289, 0.2569, 0.6819], ["O", 0.7484, 0.0158, 0.4979], ["Nd", 0.2547, 0.4554, 0.9389], ["O", 0.2306, 0.881, 0.9809], ["O", 0.4352, 0.5892, 0.72], ["O", 0.7408, 0.2165, 0.8046], ["O", 0.6056, 0.691, 0.8657], ["O", 0.3558, 0.4375, 0.1225], ["O", 0.5033, 0.1564, 0.8747], ["O", 0.1492, 0.0899, 0.1513], ["Ta", 0.7423, 0.8319, 0.5485], ["Ta", 0.5981, 0.8463, 0.9384], ["Nd", 0.8478, 0.0408, 0.1686], ["O", 0.2231, 0.7138, 0.1815], ["O", 0.5811, 0.9082, 0.7925], ["O", 0.8489, 0.8681, 0.2739], ["Ta", 0.1877, 0.765, 0.8485], ["O", 0.4945, 0.4086, 0.27], ["Ta", 0.7851, 0.5376, 0.0932], ["Ta", 0.3224, 0.42, 0.2982], ["O", 0.0642, 0.2392, 0.6691], ["O", 0.5652, 0.3079, 0.996], ["O", 0.838, 0.3634, 0.3745], ["O", 0.7414, 0.8596, 0.9967], ["O", 0.5182, 0.9736, 0.0128], ["O", 0.9041, 0.8562, 0.5761], ["O", 0.9368, 0.217, 0.1033], ["Ta", 0.9939, 0.9094, 0.6941], ["Nd", 0.4662, 0.4342, 0.6016], ["O", 0.6132, 0.5751, 0.0862], ["O", 0.0616, 0.7262, 0.9512], ["O", 0.9549, 0.5757, 0.6612], ["Nd", 0.0077, 0.3167, 0.2661], ["O", 0.7808, 0.4226, 0.9677], ["O", 0.4184, 0.0409, 0.6942], ["O", 0.1823, 0.8126, 0.38], ["O", 0.2526, 0.2656, 0.2595], ["Ta", 0.3679, 0.1902, 0.769], ["O", 0.1565, 0.4811, 0.2789], ["O", 0.7307, 0.729, 0.6665], ["O", 0.8292, 0.6328, 0.9476], ["O", 0.295, 0.6655, 0.9548], ["O", 0.8622, 0.6944, 0.129], ["O", 0.9556, 0.9264, 0.0385], ["Ta", 0.9051, 0.7859, 0.9741], ["O", 0.182, 0.4429, 0.6399], ["Ta", 0.8527, 0.7104, 0.2955], ["O", 0.1177, 0.7624, 0.689], ["Ta", 0.9292, 0.3318, 0.9779], ["O", 0.9258, 0.0508, 0.7244], ["O", 0.8977, 0.1375, 0.334], ["O", 0.6092, 0.4694, 0.4665], ["O", 0.3313, 0.5811, 0.3389], ["O", 0.7512, 0.7255, 0.4321], ["Ta", 0.1077, 0.5962, 0.65], ["Ta", 0.4499, 0.6436, 0.8636], ["Ta", 0.2261, 0.9226, 0.4765], ["Ta", 0.54, 0.1317, 0.038], ["O", 0.5765, 0.8732, 0.5634], ["Nd", 0.0993, 0.0589, 0.9593], ["O", 0.2712, 0.0533, 0.3853], ["O", 0.4231, 0.1542, 0.1498], ["O", 0.6304, 0.443, 0.7509], ["O", 0.1538, 0.6214, 0.4948], ["O", 0.3436, 0.861, 0.5624], ["Ta", 0.1736, 0.6423, 0.3309], ["O", 0.3655, 0.7972, 0.7906], ["Ta", 0.7874, 0.1649, 0.4531], ["O", 0.0918, 0.2847, 0.4392]]}, "run_times": ["r²SCAN and HSE06 on the channel's crystal in our DFT code (8 atoms): 8 s on 16 vCPUs (Intel Xeon).", "melt, quench and vibrations of the glass with PET-MAD, 6 runs (99 atoms): 1,035 to 1,217 s each on 4 vCPUs (Intel Xeon).", "r²SCAN relaxation of the glass in our DFT code, 6 runs (99 atoms): 221 to 870 s each on 16 vCPUs (AMD EPYC, Intel Xeon).", "levels of the glass in our DFT code, once with HSE06 and twice with dielectric-dependent PBE0, 6 runs (99 atoms): 238 to 509 s each on 16 vCPUs (AMD EPYC, Intel Xeon).", "melt and quench of the insulator on the channel with PET-MAD, 10 runs (279 atoms): 1,312 to 2,189 s each on 16 vCPUs (AMD EPYC).", "r²SCAN relaxation of the stack in our DFT code, 10 runs (375 atoms): 216 to 638 s each on 16 vCPUs (AMD EPYC, Intel Xeon)."]}